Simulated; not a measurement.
{"formula": "BaMgS2", "space_group": "Cmcm", "property": "spin–orbit splittings at the band edges", "method": {"name": "r²SCAN with spin–orbit coupling", "program": "dft", "known_error": "In our tests on 11 semiconductors with no atom heavier than tellurium, r²SCAN's split-off energies were typically 5% under the measured ones (in Carrier and Wei, arXiv:cond-mat/0403409), while its gaps are usually too narrow, and its spin splittings have had only one test against measurement (Sakano et al., arXiv:1205.3005)."}, "notes": ["The bands, and so the gap, were made self-consistent with spin–orbit coupling, with no atom moved.", "The crystal has an inversion, which with time reversal keeps every level twofold, so no band's spins are split.", "Coordinates of k are in the reciprocal axes of the conventional cell.", "The remaining notes are on the crystal's structure and ground state.", "The gap in r²SCAN+rVV10 is typically 20 to 30% too narrow, by our tests."], "values": {"r²SCAN_gap_without_the_coupling_eV": 2.68, "r²SCAN_gap_with_the_coupling_eV": 2.68, "valence_top_at": "Γ", "conduction_bottom_at": "zone-boundary point k = (0, 1, 0)", "valence_spin_splitting_meV": 0, "valence_spin_splitting_coefficient_α_eV_Å": 0, "conduction_spin_splitting_meV": 0, "conduction_spin_splitting_coefficient_α_eV_Å": 0}, "structure": {"cell": {"a": 4.136, "b": 14.124, "c": 7.123}, "sites": [["Ba", "4c", 0, 0.3798, 0.25], ["Mg", "4c", 0, 0.1153, 0.25], ["S", "4a", 0, 0, 0], ["S", "4c", 0, 0.7077, 0.25]], "relaxed_in": "r²SCAN+rVV10", "starting_structure": "a calculated one, made by putting other elements into a structure from the Materials Project or the Crystallography Open Database and relaxing it with the learned potential PET-OMat"}, "ground_state": {"method": "r²SCAN+rVV10", "program": "dft", "energy_above_hull_meV_per_atom": 23, "magnetic_order": "none"}, "notes_on_the_results": {"notes": ["Without the coupling, neither edge is a threefold level that lies clear of the other bands, so no split-off energy is given.", "The remaining notes are on the crystal's structure and ground state.", "Another structure of this formula, one from OQMD in space group Pmmn, lies 5 meV per atom below the crystal."]}, "run_times": {"this_property": ["r²SCAN single point, 2 runs (8 atoms): 6 s (48 k-points) and 9 s (192 k-points) on 4 vCPUs (AMD EPYC).", "r²SCAN single point with band energies, 2 runs (8 atoms, 48 k-points): 5 s (bands at 8 k-points) and 13 s (bands at 71 k-points) on 4 vCPUs (AMD EPYC).", "r²SCAN+SOC single point with band energies (8 atoms, 48 k-points, with a search for the band edges over many further k-points): 8 s on 16 vCPUs (AMD EPYC).", "Together these used 4.3 vCPU-minutes."]}}